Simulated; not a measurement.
{"property": "capture of carriers at a defect's level", "host": "β-Si₃N₄", "formula": "Si3N4", "space_group": "P6_3/m", "defect": "a vacancy of N next to an interstitial H", "symbol": "v_N–H_i", "level": "(0/-1)", "lies_on": "site 1 of N's 2 kinds (3 Si at a mean 1.73 Å in the crystal)", "method": "Every value is calculated by DFT, and not measured, in our plane-wave PAW DFT code. Each is under its method's name: the screened hybrid HSE06; DD-r²SCAN, which is r²SCAN with a share of 1/ε∞ = 0.248 of unscreened exact exchange; the middle-range hybrid HISS; or plain r²SCAN, whose gap is too narrow. The cell has 168 sites, on r²SCAN's lattice, with one mean-value k-point and smooth cutoffs centred on 480 eV (HSE06 and HISS) and 510 eV (DD-r²SCAN and r²SCAN). Each charge's start came from a search of many sites, shapes and spins in r²SCAN and HSE06, on an earlier build. HSE06 relaxed those starts. To find two states that a downhill path joins, one charge's structure is then given the other charge and relaxed. Each method relaxed both states at those spins, and followed each along the line through the minima, with closed shells kept unpolarised. Lower electronic states were searched for at both minima's structures, and not at the other points. The points take a looser SCF tolerance than the default, which moved a test's energy by under 0.2 meV. Where the carrier leaves its orbital on the defect, the difference of the two curves is extended as a straight line. Levels have Kumagai and Oba's correction (Phys. Rev. B 89, 195205), and count from that method's own band edges. The ions beyond the cell are added, as a second vibration that a point charge displaces, to the relaxation energies, Huang–Rhys factors, light, barriers and cross-sections. Cross-sections follow Alkauskas, Yan and Van de Walle (Phys. Rev. B 90, 075202), on each method's anharmonic curves. All take HSE06's electron–phonon coupling with the bands within 26 meV of the edge, uncorrected for the cell's charge, and a point charge's Sommerfeld factor at HSE06's harmonic mean mass. That analysis is by our own code. There is no spin–orbit coupling, dispersion term, vibrational entropy or narrowing of the gap by vibrations.", "lab_check": {"result": "This kind missed most of the marks that were set before it was compared with measurements. Only its levels passed. The figures are HSE06's, mostly for Si, Ge and GaN, and no gate oxide or silicon nitride was checked.", "levels": "Passed in HSE06 and DD-r²SCAN, and missed in the other two. 55 of 57 were found, and missed by 0.13 eV on average (10% of the gap), and by up to 0.67. DD-r²SCAN's missed by 0.13, HISS's by 0.18 and r²SCAN's by 0.28. Differences within a host missed by 0.14 eV, which is 90% of their mean size, though those over 0.2 eV had the right sign in 93% of pairs. The only three in oxides (Ga₂O₃ and ZnO) were all about 0.4 eV too shallow (34 to 71% of their depth). HSE06's gaps of GaN and AlN are 8% too narrow, and the other hybrids' 5 to 16% too wide. Oxides' gaps may be further off.", "relaxation_energies": "Missed. 20 were too large by 0.17 eV on average (53% of the measured mean), as an offset and not a factor, and the other hybrids' were larger still. In GaN about 0.07 eV of that comes from how the measured ones are defined. Changes within a host were good to 28%, and those over 0.1 eV had the right sign in 96% of pairs. Ten phonon energies were 37% too low, largely as they leave out the ions beyond the cell.", "light": "Missed. All 16 energies were too low, by 0.45 eV on average (17%; DD-r²SCAN's missed by 12% and HISS's by 11%) and by up to 1.3 in ZnO, though changes over 0.2 eV within a host all had the right sign. Ten widths in GaN were within 11% on average, but their order was unreliable.", "cross_sections": "Missed badly. 30 of 44 got a value. The 16 that release under three times their relaxation energy were off by a median factor of 10, and by up to 10⁵. The other 14 were off by a median factor of about 6,000, and by up to 10¹⁰ or more, nearly all too low, as were all 7 at attractive centres.", "barriers": "Missed. The cross-sections' own had a value for only 11, which missed by 0.02 eV on average, or as much as their size. Of the 16 classical barriers on the curves, 8 were under 0.1 eV, and the rest were 0.12 to 2.3 eV. So a high barrier or a small cross-section here doesn't show that the real capture is slow."}, "known_error": "A random sample, of 69 levels of 25 defects, was repeated in HSE06 in a cell about twice as large, at one k-point. In gaps over 2 eV the levels moved by 0.3% of the gap on average, the relaxation energies by 1.5% of their mean and the barriers by 5% of theirs. In narrower gaps those were 1.3%, 7% and 27%, the last mostly in a few cases. Cross-sections typically moved under twofold, but at worst by over 10⁵ (in Ge). By the later, fuller set of those repeats, about one in nine distances between the minima, and one in seven Huang–Rhys factors, moved by 10% or more. Searching 26 crossings in all coordinates changed their barriers by about 20% of their mean, and lowered 5 by over 0.1 eV. In a small cell, VASP's HSE06 repeated 172 sums of the two relaxation energies to 0.3% of their mean in the wider gaps, and to 0.5% in the narrower. In one more it ended in another electronic state, and was 55% higher. A barrier that rests on an extended curve is rough. Searching 61 defects again, with three times the random moves, found a lower state at 7 of their 183 stable charges (4%).", "definitions": "Q is the mass-weighted distance along the straight line from the higher charge's minimum (x = 0) to the lower's (x = 1). A charge's relaxation energy is its energy at the other's structure above its own minimum. Its phonon energy is from the cell's curvature along Q about that minimum, and its Huang–Rhys factor counts the phonons in its relaxation. A barrier on the curves is the least classical energy at which the two states meet, with the carrier at its band's edge. Tunnelling or a crossing off the line can make a real activation energy far lower, and a repulsive centre's field adds to it. Marcus's is (released − λ)²/4λ, for the mean relaxation energy λ, where the two are within twofold. A capture is inverted if it releases more than the final charge's relaxation energy. Light's energies are vertical ones, between the level and that band's edge. They're given where they lie in the gap and both charges keep the carrier on the defect, and don't show that it glows. A width is at half height, for a Gaussian. It takes one vibration along the line for all those in the cell, and so is narrower than they would give wherever soft and stiff ones both take part. A cross-section is for direct capture by many phonons alone, into one final structure, and is the coefficient over √(3kT/m), with the density-of-states mass. It leaves out capture through excited or hydrogen-like states, other vibrations, Auger capture and light, so a real one can be far larger. The carrier is taken to be in its band, though many oxides trap holes by themselves. A host's atom between the sites, with an empty site beside it, has sometimes just swung aside by about 1 Å, with its bonds whole. A small v is a vacancy.", "notes_with_values_in_HSE06_unless_they_name_another_method": ["Some of these results are doubtful; see the notes after them."], "band_gap_eV": {"HSE06": 5.77, "DD-r²SCAN": 6.95, "HISS": 6.62, "r²SCAN": 4.99}, "level_above_valence_band_eV": {"HSE06": 4.81, "DD-r²SCAN": 5.36, "HISS": 5.41, "r²SCAN": 4.15}, "distance_between_the_minima_u½Å": {"HSE06": 1.76, "DD-r²SCAN": 1.77, "HISS": 1.78, "r²SCAN": 1.72}, "longest_move_of_an_atom_Å": {"HSE06": 0.22, "DD-r²SCAN": 0.23, "HISS": 0.23, "r²SCAN": 0.22}, "part_of_each_relaxation_energy_from_ions_beyond_the_cell_eV": 0.21, "states": [{"charge": 0, "net_spin_μB": 0, "structure_in_HSE06": "One Si lies between the sites, with 1 H at 1.46 Å and 3 N at 1.72 to 1.74 Å. One H lies between the sites, with 1 Si at 1.46 Å. A 4-fold site of Si is empty, 1.17 Å from the Si and 2.63 Å from the H. A 3-fold site of N is empty, 2.89 Å from the Si and 4.34 Å from the H. The two empty sites are 1.73 Å apart. Those two atoms are 1.46 Å apart.", "relaxation_energy_eV": {"HSE06": 0.87, "DD-r²SCAN": 0.92, "HISS": 0.95, "r²SCAN": 0.83}, "phonon_energy_meV": {"HSE06": 43, "DD-r²SCAN": 44, "HISS": 45, "r²SCAN": 43}, "Huang_Rhys_factor": {"HSE06": 17.0, "DD-r²SCAN": 18.0, "HISS": 18.0, "r²SCAN": 16.0}}, {"charge": -1, "net_spin_μB": 1, "structure_in_HSE06": "One Si lies between the sites, with 1 H at 1.46 Å and 3 N at 1.72 to 1.73 Å. One H lies between the sites, with 1 Si at 1.46 Å. A 4-fold site of Si is empty, 1.13 Å from the Si and 2.60 Å from the H. A 3-fold site of N is empty, 2.86 Å from the Si and 4.31 Å from the H. The two empty sites are 1.73 Å apart. Those two atoms are 1.46 Å apart.", "relaxation_energy_eV": {"HSE06": 0.78, "DD-r²SCAN": 0.86, "HISS": 0.89, "r²SCAN": 0.74}, "phonon_energy_meV": {"HSE06": 41, "DD-r²SCAN": 43, "HISS": 44, "r²SCAN": 41}, "Huang_Rhys_factor": {"HSE06": 16.0, "DD-r²SCAN": 17.0, "HISS": 17.0, "r²SCAN": 15.0}}], "electron_capture": {"reaction": "v_N–H_i(0) + e⁻ → v_N–H_i(-1)", "centre": "neutral", "energy_released_eV": {"HSE06": 0.96, "DD-r²SCAN": 1.6, "HISS": 1.22, "r²SCAN": 0.84}, "barrier_rests_on_an_extended_curve_in": "HSE06 and r²SCAN", "barrier_on_the_curves_eV": {"HSE06": 0.01, "HISS": 0.04, "r²SCAN": 0.0}, "Marcus's_barrier_eV": {"HSE06": 0.01, "DD-r²SCAN": 0.14, "HISS": 0.03, "r²SCAN": 0.0}, "emitted_light_eV": {"HSE06": 0.18, "DD-r²SCAN": 0.73, "HISS": 0.33, "r²SCAN": 0.1}, "its_width_at_0_K_eV": {"DD-r²SCAN": 0.53}, "absorbed_light_that_frees_the_carrier_eV": {"HSE06": 1.83, "DD-r²SCAN": 2.51, "HISS": 2.17, "r²SCAN": 1.68}, "direct_multiphonon_cross_section_at_300_K_cm²": {"HSE06": 4.8e-16, "DD-r²SCAN": 1.8e-17, "HISS": 2.8e-16, "r²SCAN": 5.6e-16}, "its_range_among_the_hybrids_in_decades": 1.4, "in_HSE06": {"coupling_eV_per_u½Å": 0.0097, "coupling_taken_at": "v_N–H_i(-1)", "Sommerfeld_factor_at_300_K": 1.0, "coefficient_at_300_K_cm³_per_s": 6.7e-09, "cross_section_cm²": {"150 K": 6.6e-16, "450 K": 4e-16}, "its_activation_energy_near_300_K_eV": -0.01}}, "hole_capture": {"reaction": "v_N–H_i(-1) + h⁺ → v_N–H_i(0)", "centre": "attractive", "energy_released_eV": {"HSE06": 4.81, "DD-r²SCAN": 5.36, "HISS": 5.41, "r²SCAN": 4.15}, "barrier_on_the_curves_eV": {"HSE06": "over 2.5", "DD-r²SCAN": "over 2.5", "HISS": "over 2.5", "r²SCAN": "over 2.5"}, "Marcus's_barrier_eV": {"HSE06": "over 2.5", "DD-r²SCAN": "over 2.5", "HISS": "over 2.5", "r²SCAN": "over 2.5"}, "emitted_light_eV": {"HSE06": 3.94, "DD-r²SCAN": 4.44, "HISS": 4.46, "r²SCAN": 3.31}, "its_width_at_0_K_eV": {"HSE06": 0.55, "DD-r²SCAN": 0.56, "HISS": 0.57, "r²SCAN": 0.55}, "absorbed_light_that_frees_the_carrier_eV": {"HSE06": 5.59, "DD-r²SCAN": 6.22, "HISS": 6.29, "r²SCAN": 4.88}, "doubts_on_the_cross_section": "In HSE06 the capture releases over three times its relaxation energy, where one vibration gives far too little, and other routes usually take over. An attractive centre often captures much faster through its hydrogen-like states.", "direct_multiphonon_cross_section_at_300_K_cm²": {"HSE06": "under 1e-24", "DD-r²SCAN": "under 1e-24", "HISS": "under 1e-24", "r²SCAN": "under 1e-24"}, "in_HSE06": {"coupling_eV_per_u½Å": 0.022, "coupling_taken_at": "v_N–H_i(0)", "Sommerfeld_factor_at_300_K": 21.0}}, "agreement_between_methods": {"the_level_lies": {"in the gap's upper half": "HSE06, DD-r²SCAN, HISS and r²SCAN"}, "the_lower_barrier_on_the_curves_is": {"the electron's": "HSE06, DD-r²SCAN, HISS and r²SCAN"}, "the_electron's_capture_is": {"inverted": "HSE06, DD-r²SCAN, HISS and r²SCAN"}, "the_hole's_capture_is": {"inverted": "HSE06, DD-r²SCAN, HISS and r²SCAN"}, "range_of_λ_among_the_hybrids_as_percent_of_its_mean": 11}, "atoms_in_HSE06": {"orbital_that_takes_the_carrier": "By Löwdin's projections at x = 0.5 and one k-point, which can make like atoms differ, it has 35% on Si2 (mostly p), 28% on Si3 (mostly s) and 7% on N4 (mostly p), and 6% on the half of the atoms that is furthest from the defect.", "bonds_and_near_distances_that_change_most_Å_from_0_to_-1": ["Si1–Si2 4.010 → 3.870", "Si2–Si3 2.608 → 2.699", "Si2–N6 1.761 → 1.817", "Si2–N7 1.761 → 1.816", "Si5–N4 1.752 → 1.699", "Si4–N4 1.751 → 1.699", "Si2–N4 1.792 → 1.841", "Si3–N8 1.755 → 1.796", "Si1–Si3 3.916 → 3.883"], "shortest_distances_between_a_vacancy's_neighbours_Å": ["Si–Si 2.61 → 2.70 (3.00 in the perfect crystal)", "Si–Si 3.92 → 3.88 (3.00 in the perfect crystal)", "Si–Si 4.01 → 3.87 (3.00 in the perfect crystal)"], "columns": "atom | place at x = 0, in Å from the defect's middle | move to x = 1, in Å | moments at x = 0 and 1, in μB | Bader charges likewise", "nearest_atoms": ["Si1 | -0.08 -0.65 0.00 | 0.00 0.04 0.00 | 0.00 0.01 | 3.09 3.10", "H1 | 0.06 -2.11 0.00 | -0.01 0.04 0.00 | 0.00 0.00 | -0.72 -0.72", "Si2 | -1.05 3.24 0.00 | -0.05 -0.12 0.00 | 0.00 0.31 | 2.36 2.02", "Si3 | 1.53 2.92 0.00 | 0.05 -0.02 0.00 | 0.00 0.24 | 2.38 2.09", "N1 | 1.56 -0.14 0.00 | 0.01 0.01 0.00 | 0.00 0.01 | -2.40 -2.40", "N2 | -0.89 -0.15 -1.45 | -0.01 0.01 0.00 | 0.00 0.01 | -2.39 -2.40", "N3 | -0.89 -0.15 1.45 | -0.01 0.01 0.00 | 0.00 0.01 | -2.39 -2.40", "N4 | -2.54 2.24 0.00 | -0.21 0.07 0.00 | 0.00 0.09 | -2.36 -2.39", "N5 | 2.47 2.45 -1.42 | 0.10 0.04 -0.03 | 0.00 0.04 | -2.38 -2.39", "N6 | -1.24 4.22 1.45 | -0.02 0.00 -0.01 | 0.00 0.02 | -2.38 -2.39", "N7 | -1.24 4.22 -1.45 | -0.02 0.00 0.01 | 0.00 0.02 | -2.38 -2.39", "N8 | 1.55 4.67 0.00 | 0.06 0.02 0.00 | 0.00 0.02 | -2.39 -2.39", "Si4 | -3.43 1.78 1.43 | -0.07 0.00 0.00 | 0.00 0.02 | 3.18 3.19", "Si5 | -3.43 1.78 -1.44 | -0.07 0.01 0.00 | 0.00 0.02 | 3.18 3.19"]}, "curves_in_HSE06": {"columns": "x | Q in u½Å | the cell's energy in eV above its own minimum, of v_N–H_i(0) | of v_N–H_i(-1). Brackets mark a point that the curve leaves out, as one charge's electrons are changing their state there or before it, and a dash one that wasn't obtained.", "points": ["-1.95 | -3.42 | 2.598 | –", "-1.43 | -2.51 | 1.400 | –", "-0.94 | -1.65 | 0.601 | (1.797)", "-0.46 | -0.80 | 0.142 | (1.120)", "0.00 | 0.00 | 0.000 | 0.572", "0.25 | 0.44 | 0.042 | 0.332", "0.50 | 0.88 | 0.168 | 0.151", "0.75 | 1.32 | 0.376 | 0.038", "1.00 | 1.76 | 0.663 | 0.000", "1.48 | 2.60 | 1.428 | 0.145", "1.98 | 3.47 | 2.495 | 0.599", "2.49 | 4.38 | 3.877 | 1.392", "3.05 | 5.36 | 5.637 | 2.585"]}, "host_crystal": {"primitive_cell_Å": ["0.0000 0.0000 -2.9061", "3.8027 -6.5865 0.0000", "-7.6055 0.0000 0.0000"], "supercell_matrix": [[0, 2, 1], [0, 1, -1], [-4, -1, 0]], "nearest_image_Å": 13.2, "means_over_directions_in_r²SCAN": {"optical_permittivity": 4.02, "static_permittivity": 7.75, "mean_longitudinal_optical_phonon_meV": 130}, "masses_of_one_band_and_valley_in_HSE06": {"electron": {"density_of_states": 0.71, "harmonic_mean": 0.47}, "hole": {"density_of_states": 1.0, "harmonic_mean": 0.96}}}, "notes_on_the_results": {"notes_with_values_in_HSE06_unless_they_name_another_method": ["This v_N–H_i(-1) lies 0.09 eV above the lowest that was found at that charge, which lies on site 2 of N's 2 kinds (3 Si at a mean 1.74 Å in the crystal). The level between the two charges' lowest states, which needs a change of site, is at 4.72 eV from the valence band's edge.", "v_N–H_i(-1) is never the lowest charge (a negative U), by at least 0.60 eV: 0 and -2 are equal at 4.12 eV from the valence band's edge, though their lowest states and its own aren't all on one kind of site."]}, "run_times": ["HSE06 relaxation and search for lower electronic states in our DFT code, 4 runs (168 atoms): 16 to 27 s each on one H100.", "HSE06 in our DFT code: both charges' relaxations, the points of both curves, and the searches for lower electronic states (168 atoms): 123 s on one H100.", "HSE06 relaxation of the perfect supercell, and band edges in the primitive cell, in our DFT code (168 atoms): 27 s on one H200.", "HSE06 electron–phonon couplings with the band edges in our DFT code (168 atoms): 161 s on one H100.", "DD-r²SCAN in our DFT code: both charges' relaxations, the points of both curves, and the searches for lower electronic states (168 atoms): 142 s on one H100.", "DD-r²SCAN relaxation of the perfect supercell, and band edges in the primitive cell, in our DFT code (168 atoms): 17 s on one H200.", "HISS in our DFT code: both charges' relaxations, the points of both curves, and the searches for lower electronic states (168 atoms): 147 s on one H100.", "HISS relaxation of the perfect supercell, and band edges in the primitive cell, in our DFT code (168 atoms): 37 s on one H200.", "r²SCAN in our DFT code: both charges' relaxations, the points of both curves, and the searches for lower electronic states (168 atoms): 442 s on 32 vCPUs (AMD EPYC 9755).", "r²SCAN relaxation of the perfect supercell, and band edges in the primitive cell, in our DFT code (168 atoms): 12 s on 32 vCPUs (AMD EPYC)."]}